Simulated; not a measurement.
{"formula": "BaFe2In9", "space_group": "P6/mmm", "property": "orbital make-up of the electronic states", "method": {"name": "r²SCAN, with Löwdin's projections of the states", "program": "our DFT code", "known_error": "In our tests on 61 crystals, our DFT code and VASP agreed within 0.05 eV on a centre and 1 point on a share nine times in ten, but another choice of orbitals often changes a share by 10 to 60% of itself, and typically moves a centre by 0.1 eV, or by 0.3 for an early metal's d and 0.7 for a metal's p."}, "notes": ["Our DFT code projects the states on free atoms' orbitals, made orthogonal by Löwdin's method, and our own script averages over energy, so counts and shares are approximate.", "A shell's centre is the mean energy of the middle 80% of its filled states, over all its element's atoms, and its marks are the means around their 10% and 90% points. Its count includes its share of the bonds, so a formally empty shell has one too.", "Energies are from the Fermi level, and states are counted down to −12 eV, or −17 for Ba 5p, In 5s and In 5p. A shell may have gaps between its marks, so its centre is a mean and needn't be a level. Weight in a distant band can pull a mark far out, and the centre too.", "Densities of states are of both spins, and are converged to about 5%, except beside narrow peaks and in dips. Those at the Fermi level are averaged over about 0.1 eV, so beside a steep edge they take in its tail.", "The rest of the states lies in shells that aren't named, such as most elements' outer s, or in no orbital, as between the atoms. Most metals' empty p shells aren't projected on, so their neighbours' counts and shares take in part of that weight.", "The empty d shell of Ba is projected on for the shares, and not for the counts.", "The d shell of Ba is wide enough to take in part of the neighbours' states, so its weight at the Fermi level can be too high.", "These states are calculated without spin–orbit coupling, which would split Ba 5p and In 5p.", "The remaining notes are on the crystal's structure and ground state.", "r²SCAN puts the magnetic metals Cr, Fe and Co too low in energy beside many of their compounds, so one that has been made can seem unstable, most of all where that element is among its competing phases.", "r²SCAN can give a metal moments that are too large, or that the real one lacks, and can choose the wrong order."], "structure": {"cell": {"a": 8.917, "c": 4.264}, "sites": [["Ba", "1a", 0, 0, 0], ["Fe", "2c", "1/3", "2/3", 0], ["In", "3f", 0.5, 0, 0], ["In", "6m", 0.2075, 0.415, 0.5]], "relaxed_in": "r²SCAN", "starting_structure": "a calculated one from the Alexandria database"}, "values": {"filled_shells": {"Ba 5p": {"electrons_per_atom": 6.0, "centre_eV": -14.6, "lower_mark_eV": -14.9, "upper_mark_eV": -14.5}, "Fe 3d": {"electrons_per_atom": 6.9, "centre_eV": -2.29, "lower_mark_eV": -3.7, "upper_mark_eV": -0.6}, "In 5s": {"electrons_per_atom": 1.2, "centre_eV": -5.42, "lower_mark_eV": -8.8, "upper_mark_eV": -1.8}, "In 5p": {"electrons_per_atom": 2.1, "centre_eV": -3.31, "lower_mark_eV": -7.8, "upper_mark_eV": -0.7}}, "states_at_the_fermi_level_per_eV_per_atom": 0.32, "mean_states_per_eV_per_atom_in_ranges_from_the_fermi_level": {"−1.5 to 0 eV": 0.57, "−0.3 to 0 eV": 0.34, "0 to 0.3 eV": 0.3, "0 to 1.5 eV": 0.54}, "shares_at_the_fermi_level_percent": {"Fe 3d": 43, "In 5p": 39, "In 5s": 9, "Ba 5d": 5, "the rest": 4}, "states_at_the_fermi_level_per_eV_per_atom_of_its_element": {"Ba 5d": 0.21, "Fe 3d": 0.82, "In 5s": 0.037, "In 5p": 0.17}}, "ground_state": {"method": "r²SCAN", "program": "our DFT code", "energy_above_hull_meV_per_atom": 95, "magnetic_order": "antiferromagnetic"}, "notes_on_the_results": {"notes": ["Within 1.5 eV of the Fermi level the density of states, per eV and atom and averaged over about 0.1 eV, is highest (0.78) at +0.95 eV. Within 1.5 eV of the Fermi level it is lowest (0.29) at +0.15 eV."]}, "run_times": {"this_property": ["Our DFT code, r²SCAN single point with density of states, 2 runs (24 atoms, 96 k-points, 640-point k-mesh for the density of states, spin-polarised): 2.5 to 2.6 min each on 16 vCPUs (AMD EPYC).", "Of these, the runs added for the analysis of the shells (methods run: r²SCAN) used 41 vCPU-minutes.", "Of these, the runs added for the analysis of the Fermi level (methods run: r²SCAN) used 41 vCPU-minutes.", "A calculation may also rest on runs that weren't added for it."]}}